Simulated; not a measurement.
{"series": "A radical breaks one of a surface atom's bonds (the etchant: H; the surface: Si(100)-(2×1), with one H on each dimer atom; the site: 1; the atom's end groups: H; the atom's bonds to the solid: 3; the atom that the radical attacks: the reacting one; the atom's replaced neighbours: 1 Ge; the kind of bond: one to the solid)", "what_changes": "the bond", "about": "These values are gathered from the members' own records, and the series may have further members that aren't given here. A pair of members is compared in the methods that have both. The methods disagree on it if two put it in opposite orders, each by more than any stated margin, and it's otherwise too close to tell if one is within that margin. Signs are counted likewise. A percentage is null where the mean size is within the margin. Agreement between methods doesn't show that they're right.", "quantities": [{"quantity": "the largest rise on the whole way from the reactants to the products, any desorption included, in eV", "methods_and_checks": ["Plane-wave PAW DFT on slabs in the DFT code, with no zero-point terms. A learned potential proposed the structures, r²SCAN+rVV10 converged them, and any other method is a single point on those. For five abstractions of H from silanes and germane by H or Br atoms in the gas, whose measured activation energies are 0.03 to 0.22 eV, r²SCAN+rVV10 and HSE06-D3(BJ) gave no barrier, and CCSD(T) on r²SCAN+rVV10's paths was 67% too low, so all missed our mark. The highest step of one atom's removal didn't predict the measured activation energies of eight whole etches of Si and SiO₂, and missed our mark. Three of those, all by halogens or their atoms, had a stage for which no path to a stable product was found, and the other five were off by 0.8 eV on average (about 80%). RPBE has no dispersion term, so can put a state that dispersion binds, as it does a large adsorbed molecule, far too high. The methods' agreement is therefore also counted without it. A value “on a cluster” is a hybrid's on the slab, corrected to the named method on a cluster that is cut from it, and so isn't independent of that hybrid's."], "members": [{"member": "to *Ge (a back bond)", "note": "No saddle was found. Its own record lists a doubt. A search for the etchant's first reaction there has a record of its own. Its path was found by leading the etchant in along one line, and a free one may react elsewhere first.", "r²SCAN+rVV10": 0.0}, {"member": "to *Si (a back bond)", "note": "No saddle was found. Its own record lists a doubt. A search for the etchant's first reaction there has a record of its own. Its path was found by leading the etchant in along one line, and a free one may react elsewhere first.", "r²SCAN+rVV10": 0.0}, {"member": "to *SiH (a dimer bond)", "note": "No saddle was found. Its own record lists a doubt. A search for the etchant's first reaction there has a record of its own. Its path was found by leading the etchant in along one line, and a free one may react elsewhere first.", "r²SCAN+rVV10": 0.0}]}, {"quantity": "the reaction energy, in eV", "methods_and_checks": ["Plane-wave PAW DFT on slabs in the DFT code, with no zero-point terms. A learned potential proposed the structures, r²SCAN+rVV10 converged them, and any other method is a single point on those. For five abstractions of H from silanes and germane by H or Br atoms in the gas, whose measured activation energies are 0.03 to 0.22 eV, r²SCAN+rVV10 and HSE06-D3(BJ) gave no barrier, and CCSD(T) on r²SCAN+rVV10's paths was 67% too low, so all missed our mark. The highest step of one atom's removal didn't predict the measured activation energies of eight whole etches of Si and SiO₂, and missed our mark. Three of those, all by halogens or their atoms, had a stage for which no path to a stable product was found, and the other five were off by 0.8 eV on average (about 80%). RPBE has no dispersion term, so can put a state that dispersion binds, as it does a large adsorbed molecule, far too high. The methods' agreement is therefore also counted without it. A value “on a cluster” is a hybrid's on the slab, corrected to the named method on a cluster that is cut from it, and so isn't independent of that hybrid's."], "members": [{"member": "to *Ge (a back bond)", "note": "Its own record lists a doubt. A search for the etchant's first reaction there has a record of its own.", "r²SCAN+rVV10": -1.13, "CCSD(T) on a cluster": -1.04, "HSE06-D3(BJ)": -1.04, "rev-vdW-DF2": -1.24, "RPBE": -1.03, "ωB97M-V on a cluster": -1.14}, {"member": "to *Si (a back bond)", "note": "Its own record lists a doubt. A search for the etchant's first reaction there has a record of its own.", "r²SCAN+rVV10": -1.02, "CCSD(T) on a cluster": -0.93, "HSE06-D3(BJ)": -0.95, "rev-vdW-DF2": -1.11, "RPBE": -0.9, "ωB97M-V on a cluster": -0.99}, {"member": "to *SiH (a dimer bond)", "note": "Its own record lists a doubt. A search for the etchant's first reaction there has a record of its own.", "r²SCAN+rVV10": -1.31, "CCSD(T) on a cluster": -1.24, "HSE06-D3(BJ)": -1.24, "rev-vdW-DF2": -1.36, "RPBE": -1.09, "ωB97M-V": -1.26}], "agreement": {"margin": 0.03, "all methods but CCSD(T) on a cluster and RPBE and ωB97M-V on a cluster": {"on_each_member's_sign": {"agree": 3, "disagree": 0}, "on_each_pair's_order": {"agree": 3, "disagree": 0}}, "all methods": {"on_each_member's_sign": {"agree": 3, "disagree": 0}, "on_each_pair's_order": {"agree": 3, "disagree": 0}}, "HSE06-D3(BJ) against r²SCAN+rVV10": {"on_each_member's_sign": {"agree": 3, "disagree": 0}, "on_each_pair's_order": {"agree": 3, "disagree": 0}, "mean_difference": 0.0767, "mean_absolute_difference_as_percent_of_the_mean_size": 6.6, "mean_absolute_difference_in_changes_between_members_as_percent_of_their_mean_size": 6.9}, "rev-vdW-DF2 against r²SCAN+rVV10": {"on_each_member's_sign": {"agree": 3, "disagree": 0}, "on_each_pair's_order": {"agree": 3, "disagree": 0}, "mean_difference": -0.0833, "mean_absolute_difference_as_percent_of_the_mean_size": 7.2, "mean_absolute_difference_in_changes_between_members_as_percent_of_their_mean_size": 20.7}, "CCSD(T) on a cluster against r²SCAN+rVV10": {"on_each_member's_sign": {"agree": 3, "disagree": 0}, "on_each_pair's_order": {"agree": 3, "disagree": 0}, "mean_difference": 0.0833, "mean_absolute_difference_as_percent_of_the_mean_size": 7.2, "mean_absolute_difference_in_changes_between_members_as_percent_of_their_mean_size": 6.9}, "RPBE against r²SCAN+rVV10": {"on_each_member's_sign": {"agree": 3, "disagree": 0}, "on_each_pair's_order": {"agree": 3, "disagree": 0}, "mean_difference": 0.147, "mean_absolute_difference_as_percent_of_the_mean_size": 12.7, "mean_absolute_difference_in_changes_between_members_as_percent_of_their_mean_size": 41.4}, "ωB97M-V on a cluster against r²SCAN+rVV10": {"on_each_member's_sign": {"agree": 2, "disagree": 0}, "on_each_pair's_order": {"agree": 1, "disagree": 0}, "mean_difference": 0.01, "mean_absolute_difference_as_percent_of_the_mean_size": 1.9, "mean_absolute_difference_in_changes_between_members_as_percent_of_their_mean_size": 36.4}}}]}